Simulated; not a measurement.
{"formula": "Rb2SeBr4Cl2", "space_group": "I4/mmm", "property": "orbital make-up of the electronic states", "method": {"name": "r²SCAN+rVV10, with Löwdin's projections of the states", "program": "our DFT code", "known_error": "In our tests on 61 crystals, our DFT code and VASP agreed within 0.05 eV on a centre and 1 point on a share nine times in ten, but another choice of orbitals often changes a share by 10 to 60% of itself, and typically moves a centre by 0.1 eV, or by 0.3 for an early metal's d and 0.7 for a metal's p."}, "notes": ["Our DFT code projects the states on free atoms' orbitals, made orthogonal by Löwdin's method, and our own script averages over energy, so counts and shares are approximate.", "A shell's centre is the mean energy of the middle 80% of its filled states, over all its element's atoms, and its marks are the means around their 10% and 90% points. Its count includes its share of the bonds, so a formally empty shell has one too.", "Energies are from the valence-band top, and states are counted down to −17 eV. A shell may have gaps between its marks, so its centre is a mean and needn't be a level. Weight in a distant band can pull a mark far out, and the centre too.", "The shares of the highest filled and the lowest empty state are means over any states that are degenerate with them. Those within 0.3 eV can differ, since a flatter band nearby can outweigh that state.", "The rest of the states lies in shells that aren't named, such as most elements' outer s, or in no orbital, as between the atoms. Most metals' empty p shells aren't projected on, so their neighbours' counts and shares take in part of that weight.", "These states are calculated without spin–orbit coupling, which would split Br 4p, Rb 4p and Se 4p.", "The remaining notes are on the crystal's structure and ground state.", "The gap of a halide in r²SCAN+rVV10 is typically 25 to 35% too narrow, by our tests."], "structure": {"cell": {"a": 7.32, "c": 10.201}, "sites": [["Rb", "4d", 0, 0.5, 0.25], ["Se", "2a", 0, 0, 0], ["Br", "8h", 0.2489, 0.2489, 0], ["Cl", "4e", 0, 0, 0.2369]], "relaxed_in": "r²SCAN+rVV10", "starting_structure": "a calculated one from the Alexandria database"}, "values": {"filled_shells": {"Rb 4p": {"electrons_per_atom": 6.0, "centre_eV": -9.22, "lower_mark_eV": -9.3, "upper_mark_eV": -9.2}, "Se 4p": {"electrons_per_atom": 3.1, "centre_eV": null, "lower_mark_eV": null, "upper_mark_eV": -4.3}, "Br 4p": {"electrons_per_atom": 5.4, "centre_eV": -1.35, "lower_mark_eV": -3.6, "upper_mark_eV": -0.4}, "Cl 3p": {"electrons_per_atom": 5.4, "centre_eV": -1.84, "lower_mark_eV": -4.2, "upper_mark_eV": -0.7}}, "shares_within_0.3_eV_of_the_valence_band_top_percent": {"Br 4p": 82, "Cl 3p": 10, "the rest": 7}, "shares_within_0.3_eV_of_the_conduction_band_bottom_percent": {"Se 4p": 47, "Br 4p": 38, "Cl 3p": 7, "the rest": 7}, "shares_of_the_highest_filled_state_percent": {"Br 4p": 100}, "shares_of_the_lowest_empty_state_percent": {"Se 4p": 49, "Br 4p": 35, "Cl 3p": 7, "the rest": 8}}, "ground_state": {"method": "r²SCAN+rVV10", "program": "our DFT code", "energy_above_hull_meV_per_atom": 4, "magnetic_order": "none"}, "notes_on_the_results": {"notes": ["Part of Se 4p lies far down, among the s bands, which pull its lower mark down to −12.1 eV, and can pull its centre too, which comes out at −5.35 eV, so neither is given as a value.", "The highest energy at which Rb 4p holds most of the states is −9.15 eV, and the next band begins 3.85 eV above that."]}, "run_times": {"this_property": ["Our DFT code, r²SCAN+rVV10 single point with density of states (9 atoms, 5×5×5 k-mesh, 11×11×11 k-mesh for the density of states): 17 s on 16 vCPUs (Intel Xeon)."]}}